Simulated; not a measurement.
{"material": "amorphous Ni₇₁Hf₁₅Al₁₄", "nominal_atomic_percent": {"Al": 14.0, "Hf": 15.0, "Ni": 71.0}, "how_its_cells_were_made": "The learned potential PET-MAD-S 1.6 cooled 6 melts of about 100 atoms (starting temperature 2100 to 2500 K) at 23 to 27 K/ps, with its pressure corrected to DFT's, to 45% of their starting temperature, and then to 300 K in a few ps. VASP, in r²SCAN at one k-point, with collinear spin from a ferromagnetic start, then relaxed each glass's atoms and volume at 0 K. So fast a quench leaves more disorder than a real glass has, and the composition may really crystallise or unmix.", "cell": "Number 6 of 6. One cell's values scatter about the glass's.", "atoms_in_the_cell": {"Al": 14, "Hf": 15, "Ni": 71}, "structure": {"method": "A learned potential's quench, relaxed in r²SCAN by VASP.", "cubic_cell_side_angstrom": 10.748, "positions_angstrom": {"Al": [[4.78, 2.03, 7.22], [7.0, 5.37, 2.75], [1.08, 5.89, 8.9], [3.63, 5.44, 0.68], [0.84, 1.77, 1.87], [10.54, 8.3, 10.54], [8.86, 3.81, 7.09], [10.04, 6.29, 4.29], [1.97, 2.09, 8.38], [6.36, 8.4, 1.85], [6.68, 5.48, 6.62], [2.03, 8.86, 1.83], [1.56, 3.7, 10.52], [8.9, 0.91, 1.53]], "Hf": [[4.47, 2.91, 10.12], [0.39, 7.75, 6.42], [5.61, 8.68, 9.5], [3.91, 6.85, 4.97], [0.39, 0.73, 4.63], [8.09, 2.24, 9.9], [4.47, 0.28, 4.58], [1.1, 4.71, 2.47], [9.95, 1.04, 7.85], [4.46, 10.63, 0.97], [6.89, 2.42, 3.54], [8.35, 6.47, 0.51], [7.59, 8.36, 6.95], [2.41, 3.9, 5.98], [3.29, 9.2, 7.33]], "Ni": [[2.25, 2.43, 3.81], [8.76, 9.13, 1.52], [6.57, 4.34, 10.62], [9.89, 9.21, 8.2], [6.68, 6.94, 4.73], [5.6, 4.79, 4.52], [10.04, 3.39, 0.74], [5.36, 8.86, 5.52], [7.89, 3.5, 1.55], [5.28, 3.98, 1.91], [7.74, 10.39, 8.56], [10.65, 7.28, 2.03], [2.58, 6.74, 2.65], [5.58, 10.42, 7.32], [10.63, 5.57, 0.14], [2.86, 4.38, 8.61], [9.37, 5.06, 2.44], [2.81, 9.34, 10.19], [10.68, 3.93, 4.66], [5.83, 6.52, 0.28], [0.78, 10.42, 0.61], [1.36, 8.18, 8.7], [1.11, 8.15, 3.95], [3.69, 0.46, 8.87], [5.9, 0.94, 9.31], [2.58, 1.12, 6.2], [8.87, 2.09, 5.39], [4.59, 4.55, 6.86], [6.28, 1.83, 0.95], [1.2, 10.6, 9.04], [4.44, 1.83, 2.6], [8.3, 7.31, 3.03], [8.83, 6.31, 6.31], [0.12, 1.69, 10.17], [6.56, 3.66, 8.36], [6.59, 3.16, 5.96], [5.07, 7.2, 7.36], [8.98, 10.34, 6.06], [2.46, 1.26, 0.03], [8.2, 8.47, 9.82], [7.46, 1.58, 7.39], [5.0, 5.36, 9.05], [0.4, 2.62, 6.51], [4.19, 8.85, 3.15], [4.95, 6.45, 2.63], [9.62, 6.82, 8.61], [2.48, 0.21, 2.77], [8.72, 4.65, 9.44], [7.14, 6.4, 8.82], [9.61, 2.63, 3.07], [9.45, 10.53, 10.21], [9.61, 8.72, 4.45], [2.94, 3.17, 1.55], [10.71, 9.95, 2.68], [8.72, 0.26, 3.74], [2.49, 9.57, 4.97], [7.31, 9.14, 4.18], [8.24, 4.54, 4.68], [6.87, 0.5, 5.34], [4.07, 7.95, 0.88], [3.46, 4.57, 3.51], [6.45, 0.0, 2.69], [1.8, 7.03, 0.28], [2.66, 6.41, 7.15], [1.56, 5.93, 4.79], [3.48, 7.12, 9.33], [0.18, 5.19, 6.77], [7.09, 10.38, 0.21], [0.87, 10.17, 6.73], [0.01, 3.68, 8.73], [4.43, 2.78, 4.92]]}}, "density": {"method": "The volume that VASP's r²SCAN gave after the learned potential's quench.", "known_error": "Against 31 measured amorphous metals it was 3% high on average, and its root-mean-square error in a change was 9%.", "g_per_cm3": 9.66}}